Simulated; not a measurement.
{"formula": "AgGaSnSe4", "space_group": "I-4", "property": "second-order optical susceptibility", "method": {"name": "r²SCAN perturbation theory to third order, for the electrons at low frequency with the ions held, on the structure from r²SCAN+rVV10", "program": "The DFT code, with our own scripts for the figures over directions", "known_error": "In our tests on CdTe, ZnGeP₂, GaAs and ZnO, whose gaps in r²SCAN are under 1.5 eV, the largest entries were 1.2, 1.2, 1.35 and 3.2 times those measured with infrared light (ZnO's by Zu et al., arXiv:2304.14532), and a smaller entry was far rougher."}, "notes": ["The response has local fields but no excitons, and keeps r²SCAN's own gap, which is about 1.3 eV on its k-mesh, though a mesh can miss the band edges.", "d is half of χ⁽²⁾, in Voigt's notation with x, y and z along a, b and c. Symmetry, and Kleinman's at low frequency, gives the entries that aren't listed, and all change sign in the inverted crystal.", "A powder's d is Kurtz and Perry's root mean square over orientations, which ignores phase matching. The largest d is a size, without its sign.", "The values leave out spin–orbit coupling.", "The remaining notes are on the crystal's structure and ground state.", "r²SCAN+rVV10 puts Cu's and Ag's filled d levels too high, so such a compound's gap is typically 0.6 to 1.1 eV too narrow, and can close."], "structure": {"cell": {"a": 5.878, "c": 10.817}, "sites": [["Ag", "2a", 0, 0, 0], ["Ga", "2c", 0, 0.5, 0.25], ["Sn", "2b", 0, 0, 0.5], ["Se", "8g", 0.2379, 0.2498, 0.6432]], "relaxed_in": "r²SCAN+rVV10", "starting_structure": "a calculated one from the Materials Project"}, "values": {"powder_d_pm_per_V": 48.3, "largest_d_with_pump_and_harmonic_polarised_alike_pm_per_V": 66.0, "light_polarised_for_that_d": "at θ = 55° from z and φ = −42° from x", "d_pm_per_V": {"d14": 57.0, "d31": -5.16}, "refractive_indices_for_light_polarised": {"across c": 2.762, "along c": 2.781}, "miller_ratio_pm_per_V": 0.163}, "ground_state": {"method": "r²SCAN+rVV10", "program": "dft", "energy_above_hull_meV_per_atom": 11, "magnetic_order": "none"}, "notes_on_the_results": {"notes": ["Miller's ratio is the powder's d over the cube of the mean linear susceptibility. The run bounds its own numerical error at 0.03 pm/V in an entry of d."]}, "run_times": {"this_property": ["r²SCAN DFPT Raman tensors and χ⁽²⁾ with their ground state (7 atoms, 4×4×4 k-mesh, 9×9×9 k-mesh for the density and further k-points of its own for the field's response): 4.0 min on 16 vCPUs (AMD EPYC)."]}}